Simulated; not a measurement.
{"formula": "C4H6ClLiO6", "space_group": "P-1", "property": "spin–orbit splittings at the band edges", "method": {"name": "r²SCAN with spin–orbit coupling", "program": "dft", "known_error": "In our tests on 11 semiconductors with no atom heavier than tellurium, r²SCAN's split-off energies were typically 5% under the measured ones (in Carrier and Wei, arXiv:cond-mat/0403409), while its gaps are usually too narrow, and its spin splittings have had only one test against measurement (Sakano et al., arXiv:1205.3005)."}, "notes": ["The bands, and so the gap, were made self-consistent with spin–orbit coupling, with no atom moved.", "The crystal has an inversion, which with time reversal keeps every level twofold, so no band's spins are split.", "Coordinates of k are in the reciprocal axes of the conventional cell.", "The remaining notes are on the crystal's structure and ground state.", "The gap in r²SCAN+rVV10 is typically 20 to 30% too narrow, by our tests."], "structure": {"cell": {"a": 4.95, "b": 7.868, "c": 9.58, "alpha": 88.69, "beta": 81.65, "gamma": 73.31}, "sites": [["Li", "2i", 0.0702, 0.1236, 0.4063], ["H", "2i", -0.0015, 0.2229, 0.0316], ["H", "2i", 0.0212, 0.4683, 0.8745], ["H", "2i", 0.1891, 0.3955, 0.6252], ["H", "2i", 0.3311, 0.0861, 0.9445], ["H", "2i", 0.3895, 0.3788, 0.8855], ["H", "2i", 0.4621, 0.209, 0.6644], ["C", "2i", 0.0572, 0.171, 0.706], ["C", "2i", 0.1394, 0.1927, 0.9319], ["C", "2i", 0.2039, 0.3504, 0.8544], ["C", "2i", 0.2441, 0.2903, 0.7007], ["O", "2i", 0.0108, 0.8781, 0.1643], ["O", "2i", 0.0303, 0.8844, 0.3926], ["O", "2i", 0.1848, 0.7171, 0.7022], ["O", "2i", 0.3371, 0.4606, 0.3497], ["O", "2i", 0.4485, 0.1468, 0.3584], ["O", "2i", 0.4919, 0.2879, 0.1383], ["Cl", "2i", 0.4806, 0.7026, 0.7151]], "relaxed_in": "r²SCAN+rVV10", "starting_structure": "a measured one from the Crystallography Open Database"}, "values": {"r²SCAN_gap_without_the_coupling_eV": 5.72, "r²SCAN_gap_with_the_coupling_eV": 5.72, "valence_top_at": "near k = (0.46, 0, −0.29)", "conduction_bottom_at": "zone-boundary point k = (0.5, 0.5, 0.5)", "valence_spin_splitting_meV": 0, "valence_spin_splitting_coefficient_α_eV_Å": 0, "conduction_spin_splitting_meV": 0, "conduction_spin_splitting_coefficient_α_eV_Å": 0}, "ground_state": {"method": "r²SCAN+rVV10", "program": "dft", "energy_above_hull_meV_per_atom": 595, "magnetic_order": "none"}, "notes_on_the_results": {"notes": ["Without the coupling, neither edge is a threefold level that lies clear of the other bands, so no split-off energy is given."]}, "run_times": {"this_property": ["r²SCAN single point, 2 runs (36 atoms): 8 s (30 k-points) and 14 s (112 k-points) on 16 vCPUs (AMD EPYC).", "r²SCAN single point with band energies, 2 runs (36 atoms, 30 k-points): 14 s (bands at 69 k-points) and 17 s (bands at 116 k-points) on 16 vCPUs (AMD EPYC).", "r²SCAN+SOC single point with band energies (36 atoms, 30 k-points, with a search for the band edges over many further k-points): 19 s on 16 vCPUs (AMD EPYC).", "Together these used 19 vCPU-minutes."]}}